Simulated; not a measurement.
{"material": "amorphous Hf₄₅Al₂₆Zr₂₂Ti₇ oxide", "nominal_atomic_percent": {"Al": 9.06, "Hf": 15.68, "O": 65.16, "Ti": 2.44, "Zr": 7.67}, "how_its_cells_were_made": "The learned potential PET-MAD-S 1.6 cooled 6 melts of about 101 atoms (starting temperature 4000 to 4400 K) at 87 to 96 K/ps, with its pressure corrected to DFT's, to 45% of their starting temperature, and then to 300 K in a few ps. VASP, in r²SCAN+rVV10 without spin, then relaxed each glass's atoms and volume at 0 K. Springs kept the hot anions from pairing. So fast a quench leaves more disorder than a real glass has, and the composition may really crystallise or unmix.", "cell": "Number 6 of 6. One cell's values scatter about the glass's.", "atoms_in_the_cell": {"Al": 8, "Hf": 15, "O": 64, "Ti": 3, "Zr": 8}, "structure": {"method": "A learned potential's quench, last relaxed in r²SCAN+rVV10 by our DFT code.", "cubic_cell_side_angstrom": 10.567, "positions_angstrom": {"Al": [[6.58, 5.41, 0.96], [2.32, 7.27, 1.86], [0.79, 0.4, 4.68], [4.38, 9.56, 2.57], [8.72, 5.55, 6.1], [7.33, 0.25, 9.92], [7.05, 7.63, 5.26], [4.02, 6.55, 9.6]], "Hf": [[4.61, 8.99, 7.16], [10.08, 9.98, 1.88], [10.56, 8.12, 5.33], [8.72, 2.46, 4.66], [6.28, 4.54, 4.19], [10.2, 1.17, 9.41], [8.31, 2.45, 1.44], [5.59, 1.63, 7.18], [0.87, 2.55, 1.96], [2.39, 10.2, 10.33], [3.56, 4.42, 1.81], [8.24, 10.44, 6.6], [3.46, 1.84, 4.09], [1.01, 5.14, 4.06], [4.82, 1.67, 0.51]], "O": [[0.92, 0.79, 0.71], [0.55, 9.89, 9.25], [3.73, 5.21, 8.29], [2.17, 3.54, 3.26], [3.29, 7.53, 6.61], [5.91, 1.15, 9.09], [10.37, 5.93, 10.35], [4.39, 0.21, 3.77], [3.67, 2.65, 7.51], [7.39, 2.96, 3.21], [4.11, 0.38, 6.41], [9.65, 1.64, 2.77], [1.35, 9.84, 6.02], [5.96, 3.66, 7.34], [4.19, 2.44, 2.26], [5.54, 4.88, 2.3], [4.83, 5.51, 5.35], [2.09, 4.6, 5.97], [9.79, 0.86, 5.51], [7.89, 4.14, 5.45], [6.89, 9.18, 10.39], [10.43, 3.49, 4.97], [9.65, 2.66, 8.03], [7.67, 6.75, 1.43], [3.31, 6.23, 0.71], [8.93, 0.53, 0.36], [4.54, 3.65, 10.56], [7.89, 5.26, 8.9], [5.39, 8.26, 5.33], [2.99, 5.82, 3.23], [9.72, 8.26, 0.96], [1.61, 6.93, 5.05], [1.26, 4.32, 8.53], [10.05, 5.08, 7.17], [10.29, 4.29, 2.49], [9.77, 6.3, 4.82], [1.89, 1.7, 5.62], [5.74, 6.14, 10.21], [8.01, 4.36, 0.85], [5.04, 7.77, 8.63], [0.16, 9.49, 3.77], [8.83, 7.95, 8.95], [6.42, 9.92, 7.19], [1.34, 1.6, 8.17], [3.19, 8.34, 3.03], [1.62, 1.05, 3.22], [1.73, 8.58, 0.75], [8.54, 0.32, 8.52], [3.09, 9.83, 8.4], [5.78, 8.56, 2.39], [4.82, 3.02, 5.08], [4.04, 10.33, 1.01], [2.01, 3.61, 0.65], [3.2, 1.49, 9.92], [8.24, 9.76, 2.56], [7.09, 6.33, 4.11], [0.75, 6.64, 2.51], [8.49, 8.75, 5.48], [7.45, 6.69, 6.73], [2.17, 7.11, 9.09], [9.97, 2.85, 0.11], [0.29, 7.68, 7.3], [6.76, 1.39, 0.81], [7.29, 1.49, 5.91]], "Ti": [[7.3, 8.61, 1.51], [4.44, 4.25, 6.74], [2.33, 0.42, 7.09]], "Zr": [[3.72, 7.13, 4.67], [9.61, 6.05, 1.58], [0.16, 7.94, 9.55], [1.76, 6.26, 7.32], [2.91, 3.41, 9.33], [9.59, 4.41, 9.14], [7.1, 7.07, 8.8], [0.75, 3.17, 6.78]]}}, "density": {"method": "The volume that VASP's r²SCAN+rVV10 gave after the learned potential's quench.", "known_error": "It was 4% from the measured density (root mean square) in 45 oxide glasses and dense films.", "g_per_cm3": 6.74}, "thermal_conductivity": {"method": "Calculated by the harmonic theory of Allen and Feldman, in r²SCAN+rVV10 without spin, by our plane-wave PAW DFT code. That relaxed the cell's atoms again at its volume, to 0.003 eV/Å, and found its force constants by perturbation theory, at 500 eV and Γ. They were interpolated to 4×4×4 wavevectors, with the long-ranged forces of the Born charges. A mode's diffusivity sums its couplings to the others by the heat flux, and we gave that sum's delta function a Gaussian's standard deviation of 1.3 meV, which is four spacings of the lower half of the modes. The modes have Bose–Einstein statistics, and the structure is frozen at every temperature. Anharmonicity, the long free paths of sound waves, any electrons' heat and a film's interfaces are left out.", "known_error": "It usually reads low, and it failed its check on films. For about 55 bulk oxide glasses at room temperature, it gave a median 0.8 of the measured value, and 0.65 to 1.1 for eight in ten. About a quarter of those were measured as diffusivities, which we multiplied by our own heat capacities. For 19 oxide and nitride films the median was 0.8 too, but that range was 0.5 to 1.6, and it predicted the changes between one laboratory's films no better than assuming none. In–Zn and In–Ga–Zn oxides read 0.45 to 0.75, and no oxide of Hf or Zr could be checked. Other temperatures are nearly unchecked, and the cold values can be much lower still, as Si₃N₄'s was at 100 K.", "at_300_k_w_per_m_k": 0.853, "along_x_y_and_z_at_300_k_w_per_m_k": [0.839, 0.854, 0.867], "by_temperature_w_per_m_k": {"100 K": 0.398, "150 K": 0.565, "200 K": 0.692, "250 K": 0.785, "300 K": 0.853, "400 K": 0.94, "500 K": 0.989, "600 K": 1.02}}, "dielectric_response": {"method": "Perturbation theory in r²SCAN+rVV10 by our DFT code, on a shifted 2×2×2 mesh, with the ions' part from the harmonic modes at Γ. One soft mode can dominate that part in a cell.", "known_error": "These weren't themselves checked against measurements. In 356 oxide cells both constants were a median 2% above those of a method in VASP, whose static constant erred by about 25% against measured oxides. That one was 1.6 to 1.8 times too high for five of nine films with much La or Zr, and only 0.4 to 0.6 of the four highest measured constants, those of Nb₂O₅, SrTa₂O₆, LaLuO₃ and a bismuth borate.", "electronic_dielectric_constant": 4.14, "static_dielectric_constant": 16.8, "mean_born_charges_e": {"Al": 3.12, "Hf": 4.88, "O": -2.35, "Ti": 4.29, "Zr": 4.92}}, "run_times": ["r²SCAN+rVV10 relaxation, perturbation theory with a field and Allen–Feldman sums in our DFT code (98 atoms): 479 s on 16 vCPUs (AMD EPYC)."]}